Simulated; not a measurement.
{"material": "amorphous La₀.₆Ga₀.₄O₁.₅ on 4H-SiC", "family": "amorphous insulators on GaN and silicon carbide", "design": {"channel": "4H-SiC", "host": "La", "guest": "Ga", "share": 0.4, "nitrogen": 0}, "what": "one cell of amorphous La₀.₆Ga₀.₄O₁.₅", "formula": "Ga16La24O60", "method": "Quenched from the melt with the learned potential PET-MAD, which also gave the vibrations, and relaxed with its cell in r²SCAN (our DFT code). The gap with vibrations is from one snapshot, so its difference from the gap at rest is noisy. A gap is at Γ. It passes over one filled level for every 20 anions, and up to as many empty ones that are spread over fewer than ten atoms. The optical permittivity is from r²SCAN in VASP.", "check_against_measurements": {"summary": "Barriers for holes were compared with 18 photoemission values from three groups, mostly of simple oxides on GaN. A change of insulator within one group's values was 0.63 eV off, against 1.03 eV for predicting no change, but among the metal oxides alone it was hardly better than predicting no change. Barriers for electrons failed the same check (1.6 eV off, no better than no change), and oxynitrides, the interface's own dipole and the other properties are unchecked.", "properties": {"barrier for holes": {"bar": "missed, with an error in a change of 0.63 eV, where 0.5 was allowed and predicting no change gives 1.03", "least_change_taken_as_resolved": "0.65 eV"}}, "failed": {"barrier for electrons": "an error in a change of 1.63 eV, against a bar of 0.50 and 1.60 for predicting no change"}}, "known_limit": "Against 12 measured cases on GaN and SiC, ten of this method's conduction edges were within about 0.8 eV, as often high as low. MgO's was about 3 eV too low, and that of an oxide of Al and Ti 1.5 eV too high. So a change in the barrier for electrons between insulators was no better than predicting none.", "caveats": ["By our own rule, a cell is partly crystallised if its cations' strongest Bragg peak is over half a perfect crystal's. Glassy ones have 0.15 to 0.4 of it, and some lie between.", "The hybrid's gaps of these glasses can miss those of real films by about 2 eV either way. Silica's is 9.9 eV against a measured 8.9 (Afanas'ev and Stesmans, 2000), and MgO's barriers on GaN are 2.3 eV for holes and 0.1 for electrons, against a measured 1.2 and 2.8 (Supardan and colleagues, 2019)."], "quench_ps": 13.8, "partly_crystallised": false, "density_g_cm3": 5.483, "optical_permittivity_zz": 3.67, "gap_ev": {"r2scan": 3.684, "hse06": 4.696, "dielectric_dependent_pbe0": 5.63, "dielectric_dependent_pbe0_with_vibrations": 5.494}, "cations": {"Ga": {"anions_around": 4.0, "median_bond_angstrom": 1.851}, "La": {"anions_around": 6.167, "median_bond_angstrom": 2.458}}, "largest_force_left_ev_angstrom": 0.369, "structure_from_learned_potential": {"lattice_angstrom": [[11.614, 0.0, 0.0], [0.0, 11.614, 0.0], [0.0, 0.0, 11.614]], "sites_fractional": [["O", 0.2845, 0.6513, 0.3969], ["Ga", 0.4505, 0.8129, 0.097], ["La", 0.078, 0.6857, 0.6881], ["O", 0.6492, 0.5067, 0.9167], ["Ga", 0.2507, 0.2015, 0.3892], ["O", 0.2148, 0.0961, 0.2695], ["La", 0.6265, 0.0787, 0.1028], ["Ga", 0.3646, 0.9901, 0.3106], ["O", 0.0534, 0.9522, 0.9805], ["La", 0.213, 0.2731, 0.1224], ["La", 0.9865, 0.5457, 0.1334], ["O", 0.2146, 0.1633, 0.9393], ["O", 0.1125, 0.5125, 0.8153], ["O", 0.9291, 0.6956, 0.2676], ["O", 0.6946, 0.8509, 0.7354], ["La", 0.869, 0.286, 0.2872], ["O", 0.1582, 0.754, 0.8673], ["O", 0.2588, 0.3458, 0.3238], ["La", 0.227, 0.9544, 0.8575], ["O", 0.9916, 0.4337, 0.3157], ["O", 0.1629, 0.6042, 0.2063], ["Ga", 0.0529, 0.0768, 0.2795], ["O", 0.8805, 0.9325, 0.5604], ["O", 0.5289, 0.9725, 0.3083], ["O", 0.4493, 0.6374, 0.0439], ["O", 0.1011, 0.0787, 0.7215], ["O", 0.0104, 0.1809, 0.1686], ["O", 0.331, 0.8726, 0.1924], ["O", 0.0825, 0.4049, 0.5899], ["La", 0.3587, 0.5727, 0.2237], ["La", 0.6702, 0.5794, 0.198], ["La", 0.5788, 0.4636, 0.7225], ["O", 0.4404, 0.1764, 0.1025], ["O", 0.7393, 0.8523, 0.3255], ["O", 0.5753, 0.8183, 0.5052], ["O", 0.7241, 0.6226, 0.6822], ["La", 0.8566, 0.8463, 0.1513], ["O", 0.2038, 0.8431, 0.6562], ["Ga", 0.6141, 0.7302, 0.6393], ["La", 0.3365, 0.6543, 0.8648], ["O", 0.8775, 0.4871, 0.9256], ["O", 0.6098, 0.1123, 0.5715], ["O", 0.5179, 0.7279, 0.2391], ["La", 0.5356, 0.9251, 0.8408], ["Ga", 0.4942, 0.48, 0.0062], ["O", 0.5719, 0.8996, 0.0419], ["La", 0.4999, 0.2866, 0.2609], ["La", 0.3614, 0.7459, 0.548], ["Ga", 0.6786, 0.2565, 0.5764], ["O", 0.598, 0.3915, 0.0923], ["La", 0.7802, 0.6658, 0.883], ["La", 0.9495, 0.1255, 0.9778], ["O", 0.2662, 0.3037, 0.7388], ["Ga", 0.5803, 0.8264, 0.3434], ["O", 0.681, 0.1811, 0.2783], ["O", 0.7209, 0.5807, 0.396], ["La", 0.1135, 0.9805, 0.5397], ["La", 0.1358, 0.5018, 0.4191], ["O", 0.7315, 0.7068, 0.07], ["O", 0.2785, 0.9107, 0.4264], ["O", 0.8125, 0.4317, 0.1498], ["O", 0.4796, 0.743, 0.7372], ["La", 0.7178, 0.0381, 0.428], ["Ga", 0.724, 0.1835, 0.8249], ["O", 0.006, 0.1468, 0.4155], ["O", 0.2123, 0.1606, 0.5345], ["Ga", 0.5889, 0.5138, 0.4518], ["O", 0.0124, 0.2785, 0.8118], ["La", 0.4128, 0.1643, 0.6069], ["Ga", 0.8342, 0.9266, 0.7125], ["La", 0.4212, 0.2376, 0.9026], ["Ga", 0.1964, 0.4405, 0.6984], ["Ga", 0.1559, 0.2069, 0.7983], ["Ga", 0.0214, 0.8124, 0.9211], ["O", 0.5977, 0.1158, 0.8946], ["O", 0.5845, 0.3669, 0.5159], ["O", 0.9505, 0.7144, 0.0144], ["O", 0.4239, 0.4642, 0.8641], ["Ga", 0.7472, 0.402, 0.0023], ["O", 0.5183, 0.5964, 0.5647], ["O", 0.0128, 0.9267, 0.2924], ["La", 0.1578, 0.7856, 0.2909], ["O", 0.5145, 0.4825, 0.3144], ["O", 0.5115, 0.278, 0.7313], ["O", 0.9305, 0.8133, 0.786], ["O", 0.2608, 0.582, 0.6568], ["Ga", 0.0142, 0.4162, 0.8927], ["O", 0.8072, 0.2327, 0.4853], ["O", 0.75, 0.2953, 0.7131], ["O", 0.3652, 0.4102, 0.0958], ["O", 0.385, 0.0566, 0.7776], ["La", 0.9679, 0.2372, 0.605], ["O", 0.0505, 0.6926, 0.4888], ["O", 0.4021, 0.144, 0.3853], ["La", 0.8545, 0.7235, 0.4439], ["O", 0.8334, 0.0691, 0.7879], ["O", 0.0746, 0.3801, 0.0341], ["O", 0.8178, 0.0283, 0.0832], ["O", 0.7792, 0.2519, 0.9615], ["O", 0.3737, 0.8403, 0.9433]]}, "structure_after_r2scan": {"lattice_angstrom": [[12.608, -0.092, 0.315], [-0.092, 11.045, 0.175], [0.315, 0.175, 11.775]], "sites_fractional": [["O", 0.2637, 0.6667, 0.3734], ["Ga", 0.4134, 0.8008, 0.0428], ["La", 0.0665, 0.7144, 0.6664], ["O", 0.6859, 0.5089, 0.9557], ["Ga", 0.3075, 0.242, 0.3596], ["O", 0.188, 0.1472, 0.3046], ["La", 0.6527, 0.9882, 0.0753], ["Ga", 0.4018, 0.9971, 0.2659], ["O", 0.0672, 0.9662, 0.9574], ["La", 0.1764, 0.3055, 0.1496], ["La", 0.974, 0.5459, 0.1333], ["O", 0.2165, 0.1646, 0.9362], ["O", 0.0969, 0.5261, 0.7788], ["O", 0.858, 0.6438, 0.2735], ["O", 0.7104, 0.8389, 0.7941], ["La", 0.8564, 0.2981, 0.3168], ["O", 0.1452, 0.7583, 0.8489], ["O", 0.2598, 0.3916, 0.3144], ["La", 0.2271, 0.9644, 0.8312], ["O", 0.0239, 0.4054, 0.2768], ["O", 0.1, 0.6473, 0.2232], ["Ga", 0.0493, 0.0852, 0.307], ["O", 0.8288, 0.8891, 0.57], ["O", 0.5461, 0.97, 0.2737], ["O", 0.3657, 0.6505, 0.1035], ["O", 0.139, 0.1114, 0.6985], ["O", 0.9876, 0.1701, 0.1928], ["O", 0.3534, 0.9191, 0.1373], ["O", 0.0832, 0.3783, 0.5666], ["La", 0.4021, 0.5443, 0.3021], ["La", 0.6817, 0.588, 0.1961], ["La", 0.6001, 0.4707, 0.7858], ["O", 0.5467, 0.1635, 0.0805], ["O", 0.7371, 0.8473, 0.3454], ["O", 0.5571, 0.8389, 0.4997], ["O", 0.6772, 0.6189, 0.6281], ["La", 0.886, 0.8454, 0.1956], ["O", 0.208, 0.8633, 0.6231], ["Ga", 0.5601, 0.6967, 0.5883], ["La", 0.3079, 0.6394, 0.8217], ["O", 0.895, 0.4988, 0.9258], ["O", 0.607, 0.1148, 0.6049], ["O", 0.5393, 0.6958, 0.2795], ["La", 0.5324, 0.914, 0.7988], ["Ga", 0.428, 0.506, 0.0435], ["O", 0.5455, 0.8486, 0.9908], ["La", 0.5715, 0.2614, 0.237], ["La", 0.3433, 0.7626, 0.5197], ["Ga", 0.6901, 0.2549, 0.6118], ["O", 0.5244, 0.4658, 0.1537], ["La", 0.7839, 0.7036, 0.92], ["La", 0.9626, 0.1294, 0.9998], ["O", 0.263, 0.3441, 0.7332], ["Ga", 0.5886, 0.8285, 0.3431], ["O", 0.7237, 0.1608, 0.3054], ["O", 0.7014, 0.4921, 0.3877], ["La", 0.1831, 0.0415, 0.5108], ["La", 0.1105, 0.5236, 0.3986], ["O", 0.7338, 0.7601, 0.0947], ["O", 0.312, 0.9253, 0.3816], ["O", 0.7988, 0.4077, 0.1512], ["O", 0.4508, 0.7322, 0.6949], ["La", 0.7202, 0.0213, 0.4674], ["Ga", 0.7426, 0.1633, 0.8407], ["O", 0.0086, 0.1152, 0.4587], ["O", 0.3111, 0.1882, 0.5057], ["Ga", 0.5766, 0.4591, 0.4676], ["O", 0.0257, 0.2771, 0.8216], ["La", 0.4345, 0.2253, 0.6446], ["Ga", 0.8283, 0.913, 0.7227], ["La", 0.4169, 0.1989, 0.9563], ["Ga", 0.1743, 0.448, 0.6613], ["Ga", 0.1699, 0.2308, 0.8036], ["Ga", 0.023, 0.8184, 0.9173], ["O", 0.6294, 0.068, 0.8823], ["O", 0.5855, 0.3694, 0.5982], ["O", 0.9475, 0.7345, 0.028], ["O", 0.4551, 0.5536, 0.8948], ["Ga", 0.7857, 0.3976, 0.9945], ["O", 0.4849, 0.5881, 0.499], ["O", 0.0501, 0.9222, 0.2846], ["La", 0.2029, 0.809, 0.2366], ["O", 0.4818, 0.3648, 0.389], ["O", 0.4909, 0.3091, 0.8118], ["O", 0.9328, 0.8124, 0.7911], ["O", 0.2356, 0.5988, 0.6189], ["Ga", 0.0211, 0.4303, 0.8822], ["O", 0.8084, 0.2349, 0.5174], ["O", 0.7381, 0.3013, 0.7485], ["O", 0.3377, 0.3728, 0.0531], ["O", 0.3947, 0.0658, 0.781], ["La", 0.9642, 0.2175, 0.6299], ["O", 0.9826, 0.6393, 0.5138], ["O", 0.4002, 0.1643, 0.2632], ["La", 0.8116, 0.6749, 0.4694], ["O", 0.8515, 0.0742, 0.7637], ["O", 0.0743, 0.399, 0.0217], ["O", 0.8386, 0.991, 0.0659], ["O", 0.7991, 0.2371, 0.9654], ["O", 0.3531, 0.8237, 0.9006]]}, "run_times": ["r²SCAN and HSE06 on the channel's crystal in our DFT code (8 atoms): 8 s on 16 vCPUs (Intel Xeon).", "melt, quench and vibrations of the glass with PET-MAD, 6 runs (100 atoms): 925 to 2,149 s each on 4 vCPUs (AMD EPYC, Intel Xeon).", "r²SCAN relaxation of the glass in our DFT code, 6 runs (100 atoms): 144 to 600 s each on 16 vCPUs (AMD EPYC).", "levels of the glass in our DFT code, once with HSE06 and twice with dielectric-dependent PBE0, 6 runs (100 atoms): 343 to 1,923 s each on 16 vCPUs (AMD EPYC, Intel Xeon).", "melt and quench of the insulator on the channel with PET-MAD, 10 runs (275 atoms): 836 to 1,544 s each on 16 vCPUs (AMD EPYC, Intel Xeon).", "r²SCAN relaxation of the stack in our DFT code, 10 runs (371 atoms): 251 to 523 s each on 16 vCPUs (AMD EPYC, Intel Xeon)."]}